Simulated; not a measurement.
{"formula": "NbCo3", "space_group": "P6_3mc", "property": "relaxed structure and ground state", "method": {"name": "LDA", "program": "dft", "in_general": "The crystal is relaxed with density functional theory in a plane-wave PAW code, using LDA, the local density approximation, with spin. DFT starts from a learned potential's guess (PET-MAD or PET-OMat) where that lies near the starting structure, and from the starting structure too where the guess goes far. A few collinear magnetic orders are tried wherever a moment survives, and the relaxation keeps the starting symmetry unless such an order lowers it. All this is at 0 K, for perfectly ordered crystals, without zero-point energy, spin–orbit coupling, a Hubbard U or long-range dispersion forces.", "caveats": ["Its PAW files were made for PBE, and in tests two programs' LDA formation energies typically differed by 0.01 eV per atom, and by 0.02 in oxides.", "The real crystal is a Laves phase of the MgNi₂ type, with Co on a quarter of the Nb sites. This is an ordered model of it."]}, "structure": {"cell": {"a": 4.6, "c": 15.058}, "sites": [["Nb", "2a", 0, 0, 0], ["Nb", "2a", 0, 0, 0.1891], ["Nb", "2b", "1/3", "2/3", 0.2726], ["Co", "2b", "1/3", "2/3", 0.453], ["Co", "2b", "1/3", "2/3", 0.7256], ["Co", "2b", "1/3", "2/3", 0.9741], ["Co", "6c", 0.1652, 0.8348, 0.8516], ["Co", "6c", 0.4994, 0.5006, 0.5998]], "relaxed_in": "LDA", "starting_structure": "a calculated one from the Materials Project", "before_relaxation": {"space_group": "P6_3mc", "cell": {"a": 4.72, "c": 15.472}, "sites": [["Nb", "2a", 0, 0, 0], ["Nb", "2a", 0, 0, 0.19], ["Nb", "2b", "1/3", "2/3", 0.2693], ["Co", "2b", "1/3", "2/3", 0.4484], ["Co", "2b", "1/3", "2/3", 0.7239], ["Co", "2b", "1/3", "2/3", 0.9725], ["Co", "6c", 0.1648, 0.8352, 0.8505], ["Co", "6c", 0.4997, 0.5003, 0.5988]]}}, "values": {"volume_Å3_per_atom": 11.5, "density_g_per_cm3": 9.74, "formation_energy_eV_per_atom": -0.17, "band_gap_eV": 0.0, "magnetic_order": "ferromagnetic", "net_spin_moment_μB_per_formula_unit": 1.2, "largest_atomic_spin_moment_μB": 1.11}, "notes_on_the_results": {"notes": ["Relaxed NbCo₃: space group P6_3mc, 24 atoms in the primitive cell, 11.50 Å³ per atom, 9.74 g/cm³", "Neighbours: Nb1 has 15 Co (3 at 2.59, 3 at 2.68 and 9 at 2.75 Å) and 1 Nb at 2.85 Å. Nb2 has 12 Co (6 at 2.66, 3 at 2.71 and 3 at 2.78 Å) and 4 Nb (1 at 2.85 and 3 at 2.94 Å). Nb3 has 13 Co at 2.59 to 2.92 Å and 3 Nb at 2.94 Å. Co1 has 12 Co (3 at 2.58, 3 at 2.67 and 6 at 2.76 Å) and 4 Nb (1 at 2.72 and 3 at 2.75 Å). Co2 has 6 Co (3 at 2.31 and 3 at 2.32 Å) and 6 Nb (3 at 2.71 and 3 at 2.75 Å) [icosahedron]. Co3 has 9 Co (3 at 2.28, 3 at 2.32 and 3 at 2.67 Å) and 3 Nb at 2.68 Å [icosahedron]. Co4 has 8 Co (3 at 2.28, 3 at 2.32 and 2 at 2.76 Å) and 4 Nb (3 at 2.59 and 1 at 2.78 Å) [icosahedron]. Co5 has 7 Co at 2.29 to 2.58 Å and 5 Nb (2 at 2.66, 2 at 2.75 and 1 at 2.92 Å) [icosahedron].", "Formation energy: −0.170 eV per atom, from bcc Nb (space group Im-3m) and ferromagnetic hcp Co (space group P6_3/mmc).", "Magnetism: ferromagnetic, with a net moment of 1.20 μB per formula unit (μ₀M = 0.304 T). The moments within atomic spheres, whose radii are about 0.4 of each atom's shortest bond and so grow with it, are Nb1 −0.10, Nb2 −0.09, Nb3 −0.10, Co1 1.11, Co2 0.37, Co3 0.58, Co4 0.34, Co5 0.34 μB.", "This is the lowest state found from 90 collinear starts. On the structure relaxed from parallel spins, rougher runs with fewer k-points give the states these energies in meV per magnetic atom, by the share of pairs that are opposed: parallel, 0; none of Co1–Co1 at 4.60 Å and all of Co1–Co3 at 7.21 Å, +9.2; 2/3 of Co1–Co1 at 4.60 Å (0.8 μB on only half of the Co), +28. With each relaxed and with the full k-points, the best other state lies 7.8 meV per magnetic atom higher. The list leaves out the state without moments, which lies at +34. The atoms that count as magnetic here are 2/9 of the Co.", "Band gap (LDA): none, so it is a metal. The density of states at the Fermi level, averaged over about 0.1 eV, is 1.52 per eV per atom. Its spin polarisation is 31%, in favour of the minority spin."]}, "run_times": {"this_calculation": ["The learned potential PET-OMat, first guess at the structure, which DFT may not use (24 atoms): 7 s on 4 vCPUs (Intel Xeon).", "LDA single point, 3 runs (24 atoms): from 31 s (192 k-points, light settings) to 2.3 min (192 k-points, spin-polarised, light settings) on 4 vCPUs, summing to 4.7 min.", "LDA single point, 8 runs (spin-polarised): from 38 s (24 atoms, 192 k-points, light settings) to 5.0 min (24 atoms, 484 k-points) on 16 vCPUs, summing to 15 min.", "LDA relaxation, 2 runs (24 atoms, spin-polarised): 37 s (192 k-points, 6 steps) and 69 s (484 k-points, 4 steps) on 16 vCPUs (AMD EPYC).", "LDA single point, 15 runs (24 atoms, 192 k-points, spin-polarised, light settings): 2.2 to 19 min each on 4 vCPUs, summing to 90 min.", "LDA single point, 67 runs (24 atoms, 192 k-points, spin-polarised, light settings): 50 s to 13 min each on 16 vCPUs, summing to 3.5 h.", "LDA single point, 5 runs (24 atoms, 192 k-points, spin-polarised, light settings): 3.9 to 8.8 min each on 32 vCPUs, summing to 32 min.", "LDA single point, with its SCF unconverged, 2 runs (24 atoms, 192 k-points, spin-polarised, light settings): 2.4 to 4.9 min each on 16 vCPUs (AMD EPYC).", "LDA single point with band energies (24 atoms, 484 k-points, bands at 90 k-points, spin-polarised): 68 s on 16 vCPUs (AMD EPYC).", "Together these used 86 vCPU-hours."]}}